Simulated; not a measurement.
{"formula": "CuFe2S4", "space_group": "R3m", "property": "electric field gradients and quadrupole couplings", "method": {"name": "r²SCAN", "program": "dft", "known_error": "In our tests on 74 crystals, none a known magnet or with a U, 83 quadrupole couplings lay typically 10% from the measured ones, but small ones can be far off, and in four salts with nearly degenerate d orbitals Fe's Mössbauer splittings were mostly 1.6 to 3 times too large."}, "notes": ["The gradients are for atoms at rest. Vzz is the tensor's principal value of largest size. A coupling is the size of eQVzz/h, for the isotope's tabulated quadrupole moment Q (Stone, IAEA, INDC(NDS)-0833, 2021). A site's number counts its element's sites in the structure's order.", "The gradients are those of the magnetic state, whose order, uneven filling of the orbitals or slight distortion can give a site a gradient or an asymmetry that the structure's symmetry forbids. Where it makes a site's atoms differ, the largest is given. An NQR line leaves out the hyperfine field of that order, which would split it.", "The remaining notes are on the crystal's structure and ground state.", "r²SCAN's large moments can open a gap in a chalcogenide or pnictide of Fe, Co or Ni that is really a metal, as FeSe is, though a real gap may also be over twice as wide.", "r²SCAN can choose the wrong magnetic order, or give one to a crystal that really has none."], "caution": "Some of these results are doubtful; see the notes after them.", "structure": {"cell": {"a": 6.756, "c": 16.516}, "sites": [["Cu", "3a", 0, 0, 0], ["Cu", "3a", 0, 0, 0.2498], ["Fe", "3a", 0, 0, 0.6143], ["Fe", "9b", 0.166, 0.834, 0.4578], ["S", "3a", 0, 0, 0.3841], ["S", "3a", 0, 0, 0.8641], ["S", "9b", 0.15, 0.85, 0.7077], ["S", "9b", 0.1768, 0.8232, 0.2008]], "relaxed_in": "r²SCAN", "starting_structure": "a calculated one from the Alexandria database"}, "values": {"sites": {"Cu1": {"Vzz_1e21_V_per_m2": 0.115, "asymmetry": 0.0, "Vzz_axis": "along c (towards a neighbouring S)", "isotope": "63Cu", "quadrupole_coupling_size_MHz": 0.611, "highest_NQR_line_MHz": 0.306}, "Cu2": {"Vzz_1e21_V_per_m2": 0.09, "asymmetry": 0.0, "Vzz_axis": "along c (towards a neighbouring S)", "isotope": "63Cu", "quadrupole_coupling_size_MHz": 0.477, "highest_NQR_line_MHz": 0.239}, "Fe1": {"Vzz_1e21_V_per_m2": -7.18, "asymmetry": 0.0}, "Fe2": {"Vzz_1e21_V_per_m2": -7.91, "asymmetry": 0.64}, "S1": {"Vzz_1e21_V_per_m2": -0.53, "asymmetry": 0.0, "isotope": "33S", "quadrupole_coupling_size_MHz": 0.895, "highest_NQR_line_MHz": 0.447}, "S2": {"Vzz_1e21_V_per_m2": -1.44, "asymmetry": 0.0, "isotope": "33S", "quadrupole_coupling_size_MHz": 2.41, "highest_NQR_line_MHz": 1.2}, "S3": {"Vzz_1e21_V_per_m2": -1.17, "asymmetry": 0.56, "isotope": "33S", "quadrupole_coupling_size_MHz": 1.97, "highest_NQR_line_MHz": 1.03}, "S4": {"Vzz_1e21_V_per_m2": 1.57, "asymmetry": 0.88, "isotope": "33S", "quadrupole_coupling_size_MHz": 2.63, "highest_NQR_line_MHz": 1.48}}}, "ground_state": {"method": "r²SCAN", "program": "dft", "energy_above_hull_meV_per_atom": 88, "magnetic_order": "antiferromagnetic"}, "notes_on_the_results": {"notes": ["By Löwdin's projections, Cu1's d orbitals hold 9.68 electrons, and dxy + dx²−y² − (dxz + dyz)/2 − dz² is 0.00, with z along the axis of Vzz; Cu2's d orbitals hold 9.67 electrons, and dxy + dx²−y² − (dxz + dyz)/2 − dz² is +0.02, with z along the axis of Vzz. These counts move charge from anions to cations, so they compare only between sites with like neighbours, and to about 0.03 electron. A positive imbalance makes Vzz more positive, but uneven p orbitals, which aren't counted, often outweigh it.", "Where the asymmetry is near 1, Vzz's sign and axis say little.", "The remaining notes are on the crystal's structure and ground state.", "The crystal's relaxation began in space group Fd-3m with 14 atoms in the primitive cell, and didn't keep that symmetry.", "Against the structure on which the magnetic orders were first compared, the lowest one's relaxation shifts atoms by up to 0.13 Å."]}, "run_times": {"this_property": ["r²SCAN single point with electric field gradients (28 atoms, 256 k-points, spin-polarised): 51 s on 16 vCPUs (AMD EPYC).", "r²SCAN single point (28 atoms, 256 k-points, spin-polarised): 1.8 min on 16 vCPUs (AMD EPYC).", "Together these used 42 vCPU-minutes."]}}